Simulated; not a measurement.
{"formula": "CrSb2S6", "space_group": "C2/m", "property": "altermagnetism and spin splitting", "method": {"name": "r²SCAN+rVV10", "program": "dft", "known_error": "Its classing of a given order agreed with a second analysis for all 137 antiferromagnets in our tests, so it is as sure as the calculated order and structure."}, "notes": ["These values belong to the calculated collinear order, which may well not be the real one, and another order would have others.", "The values leave out spin–orbit coupling.", "The remaining notes are on the crystal's structure and ground state.", "Without a U, r²SCAN+rVV10 can turn an insulating sulfide or selenide with moments into a metal, as r²SCAN did GaV₄S₈ in our tests, though most such metals had no gap in HSE06 either.", "r²SCAN+rVV10 can give a metal moments that are too large, or that the real one lacks, and can choose the wrong order."], "caution": "The crystal's structure or ground state is in some doubt; see the notes after the results.", "values": {"is_altermagnet": false, "largest_spin_moment_within_a_sphere_μB": 2.64}, "structure": {"cell": {"a": 15.557, "b": 3.601, "c": 7.197, "beta": 103.2}, "sites": [["Cr", "2a", 0, 0, 0], ["Sb", "4i", 0.3394, 0, 0.6729], ["S", "4i", 0.1587, 0, 0.074], ["S", "4i", 0.1653, 0, 0.5889], ["S", "4i", 0.5033, 0, 0.7743]], "relaxed_in": "r²SCAN+rVV10", "starting_structure": "a calculated one from the Alexandria database"}, "ground_state": {"method": "r²SCAN+rVV10", "program": "dft", "energy_above_hull_meV_per_atom": 57, "magnetic_order": "antiferromagnetic", "kind_of_order_is_decided_in_this_method": false}, "notes_on_the_results": {"notes": ["In the calculated order, spins are parallel out to 7.20 Å, and opposed in all of the Cr–Cr pairs at 7.98 Å and in none at 8.05 Å. The real crystal's pattern can be another.", "It isn't an altermagnet, since a translation takes one spin's atoms to the other's, which makes the two spins' bands the same at every k-point. None of the orders that were searched is one.", "The remaining notes are on the crystal's structure and ground state.", "The magnetic order is undecided, since the lowest states are too close to rank with confidence."]}}